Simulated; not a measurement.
{"formula": "La2Zn3Al5", "space_group": "P-4m2", "property": "optical response and colour of a metal", "method": {"name": "r²SCAN", "program": "dft", "known_error": "In our tests on 21 metals, its reflectance near 633 nm missed the measured one by 4 percentage points in the median, but by 19 to 28 in copper, TiN and AuAl₂, and in an earlier test by 38 in VN."}, "notes": ["The spectrum is that of independent particles, without local fields or spin–orbit coupling. The free electrons' damping isn't calculated, but taken as 0.1 eV. The transitions between bands are smeared by 0.1 eV, and their lifetimes, which would smooth peaks and dips, are left out.", "A reflectance is a flat surface's at normal incidence, and the colour is that of its mirror reflection in daylight. They and ε are means over polarisations. The film is free-standing and has that mean ε, and the sunlight is AM1.5G. The sphere is far smaller than the wavelength, and a value for a range is a mean over photon energy.", "r²SCAN misplaces the f levels of La, so the transitions from or to them are unreliable.", "The lowest plasmon is taken as the first energy at which ε₁ rises through zero with an ε₂ under 2, or under 5 if that zero is sharp. The strongest peak of energy loss can lie far higher. Over 8 eV ε₁ often grazes zero, so the plasmon can be many eV wide, and another zero could have counted. Its energy hasn't been tested against measurement."], "structure": {"cell": {"a": 4.332, "c": 10.756}, "sites": [["La", "2g", 0, 0.5, 0.2484], ["Zn", "1a", 0, 0, 0], ["Zn", "2g", 0, 0.5, 0.8747], ["Al", "1b", 0.5, 0.5, 0], ["Al", "1c", 0.5, 0.5, 0.5], ["Al", "1d", 0, 0, 0.5], ["Al", "2g", 0, 0.5, 0.6441]], "relaxed_in": "r²SCAN", "starting_structure": "a calculated one from the Alexandria database"}, "values": {"unscreened_plasma_energy_of_free_electrons_eV": 3.18, "least_unscreened_plasma_energy_over_polarisations_eV": 2.45, "polarisation_of_plasmon_and_onset": "across c", "lowest_plasmon_eV": 13.31, "interband_onset_eV": null, "reflectance_percent": {"450 nm": 58, "550 nm": 63, "633 nm": 63, "650 nm": 63}, "permittivity_at_633_nm": {"ε1": -5.8, "ε2": 28}, "interband_ε2": {"0.5 eV": 77, "0.75 eV": 66, "1 eV": 48, "1.25 eV": 39, "1.5 eV": 39, "2 eV": 27, "3 eV": 18, "5 eV": 6.9}, "plasmonic_quality_−ε1/ε2_at_633_nm": 0.21, "colour_CIELAB": {"L*": 83, "a*": -1, "b*": 4, "C*": 4}, "sunlight_absorbed_by_an_opaque_piece_percent": 36, "daylight_through_a_10_nm_film_percent": 17, "width_of_hyperbolic_range_eV": 0.0, "absorption_of_a_small_sphere_in_water_um2_per_um3": {"400 to 700 nm": 13, "700 to 1350 nm": 3.7}, "mean_interband_ε2_from_800_to_2500_nm": 53}, "ground_state": {"method": "r²SCAN", "program": "dft", "energy_above_hull_meV_per_atom": 33, "magnetic_order": "none"}, "notes_on_the_results": {"notes": ["The free electrons' plasma energy is 3.18 eV (3.5 across c and 2.5 along c). The plasmon is given for light polarised across c, where the crystal conducts best. That polarisation's ε₁ first rises through zero at 0.45 eV, but with an ε₂ of 78 that is too damped to count as a plasmon. The lowest zero that is sharp, or has little loss, is the plasmon at 13.31 eV.", "For light polarised across c, the ε₂ of the transitions between bands is already over 1 at 0.3 eV, the lowest energy that is looked at, so no onset is given. A clear window, in which it stays under 1 just above the plasmon, is looked for only where the plasmon lies under 5 eV.", "At 633 nm, depending on the polarisation, it reflects 64% across c and 61% along c, a contrast of 3 points.", "The absorption of a small sphere of it in water has no strong, clear peak between 0.5 and 5 eV, but rises to 72 μm² per μm³ by 5 eV. The sphere's plasmon needs ε₁ near −3.5 and a small ε₂.", "From 1.05 eV to 1.50 eV, ε₁ is negative for one polarisation and positive for another, and that is the widest of several such stretches. But to count as hyperbolic it has to be larger in size than ε₂ in both, and no such range is 0.05 eV wide. Within that stretch it comes nearest at 1.28 eV, where ε is 6.4 + 41i across c and −7.3 + 37i along c.", "The remaining notes are on the crystal's structure and ground state.", "Another structure of this formula, one from Alexandria in space group Ibam, lies 31 meV per atom below the crystal."]}, "run_times": {"this_property": ["r²SCAN single point with independent-particle optics (10 atoms, 294 k-points, 147-point k-mesh for the optics, 120 bands, k·p interpolation between the k-points): 53 s on 4 vCPUs (AMD EPYC)."]}}